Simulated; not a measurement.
{"formula": "NaNpO2(OH)2", "space_group": "P2_12_12_1", "property": "electric field gradients and quadrupole couplings", "method": {"name": "r²SCAN+U (U = 1 eV on Np)", "program": "dft", "known_error": "In our tests on 74 crystals, none a known magnet or with a U, 83 quadrupole couplings lay typically 10% from the measured ones, but small ones can be far off, and in four salts with nearly degenerate d orbitals Fe's Mössbauer splittings were mostly 1.6 to 3 times too large."}, "notes": ["The gradients are for atoms at rest. Vzz is the tensor's principal value of largest size. A coupling is the size of eQVzz/h, for the isotope's tabulated quadrupole moment Q (Stone, IAEA, INDC(NDS)-0833, 2021). A site's number counts its element's sites in the structure's order.", "Spin–orbit coupling is left out, which can move the gradients at and beside Np. In our tests it moved some heavy elements' by next to nothing, and Bi's in Bi₂Se₃ by over half.", "The gradients are those of the magnetic state, whose order, uneven filling of the orbitals or slight distortion can give a site a gradient or an asymmetry that the structure's symmetry forbids. Where it makes a site's atoms differ, the largest is given. An NQR line leaves out the hyperfine field of that order, which would split it.", "Our tests had no ²H. Where water or a CH₃, NH₃ or NH₄ group turns, a measured coupling is an average, and can be far smaller.", "The remaining notes are on the crystal's structure and ground state.", "The ground state's moments on neptunium are the spins alone, without the orbital moments that spin–orbit coupling brings. The real moments on neptunium, and their order, may be quite different, or they may vanish.", "With spin–orbit coupling a gap in r²SCAN+U is usually too narrow, so it needn't be nearer the real one than the gap without.", "r²SCAN+U can choose the wrong magnetic order, or give one to a crystal that really has none."], "caution": "The crystal's structure or ground state is in some doubt; see the notes after the results.", "values": {"sites": {"Na": {"Vzz_1e21_V_per_m2": 1.56, "asymmetry": 0.5, "Vzz_axis": "at 83° to its shortest bond (to O)", "isotope": "23Na", "quadrupole_coupling_size_MHz": 3.92, "highest_NQR_line_MHz": 2.04}, "Np": {"Vzz_1e21_V_per_m2": null}, "O1": {"Vzz_1e21_V_per_m2": 10.6, "asymmetry": 0.22, "isotope": "17O", "quadrupole_coupling_size_MHz": 6.54, "highest_NQR_line_MHz": 1.94}, "O2": {"Vzz_1e21_V_per_m2": 11.6, "asymmetry": 0.21, "isotope": "17O", "quadrupole_coupling_size_MHz": 7.2, "highest_NQR_line_MHz": 2.14}, "O3": {"Vzz_1e21_V_per_m2": 2.79, "asymmetry": 0.23, "isotope": "17O", "quadrupole_coupling_size_MHz": 1.73, "highest_NQR_line_MHz": 0.513}, "O4": {"Vzz_1e21_V_per_m2": 2.98, "asymmetry": 0.35, "isotope": "17O", "quadrupole_coupling_size_MHz": 1.84, "highest_NQR_line_MHz": 0.54}, "H1": {"Vzz_1e21_V_per_m2": 3.75, "asymmetry": 0.01, "isotope": "2H", "quadrupole_coupling_size_MHz": 0.259, "highest_NQR_line_MHz": 0.195}, "H2": {"Vzz_1e21_V_per_m2": 3.98, "asymmetry": 0.01, "isotope": "2H", "quadrupole_coupling_size_MHz": 0.275, "highest_NQR_line_MHz": 0.206}}}, "structure": {"cell": {"a": 6.076, "b": 7.594, "c": 7.8}, "sites": [["Na", "4a", 0.0422, 0.0619, 0.1743], ["Np", "4a", 0.0286, 0.2354, 0.6816], ["O", "4a", 0.0488, 0.9321, 0.5872], ["O", "4a", 0.1133, 0.5372, 0.6032], ["O", "4a", 0.1918, 0.7982, 0.2777], ["O", "4a", 0.2599, 0.7706, 0.9037], ["H", "4a", 0.1133, 0.8886, 0.481], ["H", "4a", 0.2565, 0.5583, 0.5517]], "relaxed_in": "r²SCAN+U (U = 1 eV on Np)", "starting_structure": "a measured one from the Crystallography Open Database"}, "ground_state": {"method": "r²SCAN+U", "program": "dft", "energy_above_hull_meV_per_atom": 0, "magnetic_order": "ferromagnetic", "kind_of_order_is_decided_in_this_method": false}, "notes_on_the_results": {"notes": ["In 10²¹ V/m², Vzz comes out as +41.7 (asymmetry 0.60) at Np. That isn't given as a value, since the f shell may be partly filled, and this calculation can't be relied on for which of its orbitals are filled.", "The remaining notes are on the crystal's structure and ground state.", "The magnetic order is undecided, since the lowest states are too close to rank with confidence.", "The gap depends on the order: in r²SCAN+U and on the same k-points, another state, with opposed spins and no net moment, has a gap that is 0.15 eV wider.", "The electrons with a U may settle in several states, and this is the lowest that a search found in this cell."]}, "run_times": {"this_property": ["r²SCAN+U single point with electric field gradients (32 atoms, 120 k-points, spin-polarised): 64 s on 16 vCPUs (AMD EPYC)."]}}